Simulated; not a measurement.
{"formula": "V3NiPt4", "space_group": "Pmmm", "property": "relaxed structure and formation energy", "method": {"name": "r²SCAN", "program": "dft", "known_error": "On magnetic metals in our tests, it missed measured formation enthalpies by 0.08 eV per atom and volumes by 2% on average. Its competing phases and elements may have used any of our builds. Put on one zero, their energies agreed within 0.13 meV per atom in nine of ten, but about one magnetic run in fifty ended in another state."}, "notes": ["A learned potential took the relaxation's first steps, and DFT finished it. No distortion of lower symmetry was looked for, except any that an order of spins or orbitals brings, so the crystal may be unstable against one.", "The values with spin–orbit coupling rest on a further run, with no atom moved and the spins started along c. All the others leave it out.", "The hull is built from a list of measured and predicted phases of these elements, in the same method. Most of those were relaxed by a learned potential and then loosely by DFT, which in a few left the potential's cell as it was.", "In our tests the cohesive energies of 22 transition metals missed by 0.4 eV per atom on average, and a compound carries its elements' errors in proportion.", "The states at the Fermi level are averaged over about 0.1 eV.", "A label such as V1 counts that element's sites, in the structure's order.", "The formation energy is relative to bcc V, ferromagnetic fcc Ni and fcc Pt.", "Our list of phases has no other structure of this formula, so none was compared.", "r²SCAN can give a metal moments that are too large, or that the real one lacks, and can choose the wrong order.", "r²SCAN's large moments on V made several metals' volumes over 5% too large in our tests."], "caution": "Some of these results are doubtful; see the notes after them.", "values": {"formation_energy_eV_per_atom": -0.533, "energy_above_hull_meV_per_atom": 55, "cohesive_energy_eV_per_atom": 5.71, "band_gap_eV": 0.0, "states_at_fermi_level_per_eV_per_atom": 0.78, "unenhanced_sommerfeld_coefficient_mJ_per_K2_per_mol_of_atoms": 1.84, "density_g_per_cm3": 14.71, "volume_Å3_per_atom": 13.99, "magnetic_order": "antiferromagnetic", "kind_of_order_is_decided_in_this_method": true, "net_moment_μB_per_formula_unit": 0.0, "formation_energy_with_spin_orbit_eV_per_atom": -0.527, "band_gap_with_spin_orbit_eV": 0.0, "states_at_fermi_level_with_spin_orbit_per_eV_per_atom": 0.81, "dimensions_of_bonding": 3, "is_polar": false, "nearest_neighbours_Å": {"V–Pt": 2.68, "Ni–Pt": 2.7}, "neighbours": {"V1": "8 Pt (4 at 2.70 and 4 at 2.71 Å) and 4 V at 2.73 Å [cuboctahedron]", "V2": "8 Pt (2 at 2.68, 4 at 2.70 and 2 at 2.72 Å), 2 Ni at 2.70 Å and 2 V at 2.73 Å [cuboctahedron]", "Ni": "8 Pt at 2.70 Å and 4 V at 2.70 Å [cuboctahedron]", "Pt1": "8 V (4 at 2.70 and 4 at 2.72 Å) and 4 Pt at 2.72 Å [cuboctahedron]", "Pt2": "4 V at 2.68 Å, 4 Ni at 2.70 Å and 4 Pt at 2.71 Å [cuboctahedron]", "Pt3": "2 Ni at 2.70 Å, 6 V (4 at 2.70 and 2 at 2.71 Å) and 4 Pt (2 at 2.71 and 2 at 2.72 Å) [cuboctahedron]"}, "shortest_distances_of_other_pairs_Å": {"Ni–Ni": 3.8}, "lowest_mixture_of_other_formulas": [{"formula": "VPt", "space_group": "Pmma", "share_of_atoms": 0.5, "formation_energy_eV_per_atom": -0.678, "structure_is_from": "the Materials Project"}, {"formula": "VNiPt2", "space_group": "Pmmn", "share_of_atoms": 0.5, "formation_energy_eV_per_atom": -0.498, "structure_is_from": "Alexandria"}], "energy_above_that_mixture_meV_per_atom": 55}, "structure": {"cell": {"a": 3.835, "b": 3.8, "c": 7.681}, "sites": [["V", "1a", 0, 0, 0], ["V", "2s", 0.5, 0, 0.2531], ["Ni", "1c", 0, 0, 0.5], ["Pt", "1f", 0.5, 0.5, 0], ["Pt", "1h", 0.5, 0.5, 0.5], ["Pt", "2r", 0, 0.5, 0.251]], "relaxed_in": "r²SCAN", "before_relaxation": {"source": "a calculated one from the Alexandria database", "space_group": "Pmmm", "cell": {"a": 3.828, "b": 3.85, "c": 7.654}, "sites": [["V", "1a", 0, 0, 0], ["V", "2s", 0.5, 0, 0.2465], ["Ni", "1c", 0, 0, 0.5], ["Pt", "1f", 0.5, 0.5, 0], ["Pt", "1h", 0.5, 0.5, 0.5], ["Pt", "2r", 0, 0.5, 0.2504]]}}, "notes_on_the_results": {"notes": ["In its magnetic order, a distortion shifts atoms by up to 0.03 Å, which is averaged out in the structure that is given."]}, "run_times": {"relaxation_and_ground_state": ["The learned potential PET-OMat, first guess at the structure, which DFT may not use (8 atoms): 11 s on 4 vCPUs (AMD EPYC).", "r²SCAN single point, 8 runs (8 atoms): from 9 s (294 k-points, light settings) to 30 s (294 k-points, spin-polarised, light settings) on 4 vCPUs (AMD EPYC), summing to 2.5 min.", "r²SCAN single point, 16 runs (spin-polarised): from 10 s (16 atoms, 160 k-points, light settings) to 48 s (16 atoms, 400 k-points) on 16 vCPUs (AMD EPYC), summing to 4.7 min.", "r²SCAN relaxation (8 atoms, 392 k-points, spin-polarised, 6 steps): 3.7 min on 16 vCPUs (AMD EPYC).", "r²SCAN relaxation, 3 runs (spin-polarised): from 24 s (8 atoms, 800 k-points, 4 steps) to 38 s (16 atoms, 192 k-points, 5 steps) on 16 vCPUs (AMD EPYC), summing to 98 s.", "r²SCAN single point with band energies (16 atoms, 400 k-points, bands at 160 k-points, spin-polarised): 84 s on 16 vCPUs (AMD EPYC).", "r²SCAN single point with density of states (16 atoms, 96 k-points, 768-point k-mesh for the density of states, spin-polarised): 41 s on 16 vCPUs (AMD EPYC).", "r²SCAN+SOC single point with density of states (16 atoms, 96 k-points, 768-point k-mesh for the density of states): 97 s on 16 vCPUs (AMD EPYC).", "Together these used 3.8 vCPU-hours."]}}